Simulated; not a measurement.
{"formula": "Cr5Ni5Rh2", "space_group": "C2/m", "property": "Bader charges", "method": {"name": "r²SCAN, with Bader's analysis of the density", "program": "our DFT code", "known_error": "In our tests on over 100 crystals, our DFT code's and VASP's mean charges of an element differed by 0.01 e in the median, and by about 0.3 e at most, in perchlorates, where our DFT code's match a calculation with all the electrons."}, "notes": ["Sites are numbered by element in the order of the structure's list, and are given only where an element's atoms differ by 0.05 e or more.", "A Bader charge is not an oxidation state: in a salt it's usually smaller, and in an alloy it also counts how the atoms share the space.", "Our own script averages the atoms' charges, and gives any maximum of the density on a bond between two like atoms of a non-metal or metalloid to those atoms.", "Electrons between the atoms, as in an electride, count as an atom's unless the density has a maximum there.", "The remaining notes are on the crystal's structure and ground state.", "r²SCAN puts the magnetic metals Cr, Fe and Co too low in energy beside many of their compounds, so one that has been made can seem unstable, most of all where that element is among its competing phases.", "r²SCAN can give a metal moments that are too large, or that the real one lacks, and can choose the wrong order.", "r²SCAN's large moments on Cr made several metals' volumes over 5% too large in our tests."], "structure": {"cell": {"a": 10.92, "b": 3.679, "c": 8.097, "beta": 116.54}, "sites": [["Cr", "2a", 0, 0, 0], ["Cr", "4i", 0.081, 0, 0.7542], ["Cr", "4i", 0.246, 0, 0.2461], ["Ni", "2d", 0, 0.5, 0.5], ["Ni", "4i", 0.3323, 0, 0.0002], ["Ni", "4i", 0.4212, 0, 0.7567], ["Rh", "4i", 0.1631, 0, 0.4992]], "relaxed_in": "r²SCAN", "starting_structure": "a calculated one from the Alexandria database"}, "values": {"mean_charges_e": {"Cr": 0.68, "Ni": -0.42, "Rh": -0.65}, "charges_of_unlike_sites_e": {"Cr1": 0.56, "Cr2": 0.7, "Cr3": 0.71, "Ni1": -0.27, "Ni2": -0.57, "Ni3": -0.34}, "mean_basin_volumes_Å3": {"Cr": 10.5, "Ni": 12.3, "Rh": 15.6}}, "ground_state": {"method": "r²SCAN", "program": "our DFT code", "energy_above_hull_meV_per_atom": 69, "magnetic_order": "antiferromagnetic"}, "run_times": {"this_property": ["Our DFT code, r²SCAN single point with Bader charges (24 atoms, 320 k-points, spin-polarised): 5.3 min on 16 vCPUs (Intel Xeon)."]}}